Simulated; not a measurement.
{"formula": "SrCuBi2", "space_group": "I4/mmm", "property": "orbital make-up of the electronic states", "method": {"name": "r²SCAN+rVV10, with Löwdin's projections of the states", "program": "our DFT code", "known_error": "In our tests on 61 crystals, our DFT code and VASP agreed within 0.05 eV on a centre and 1 point on a share nine times in ten, but another choice of orbitals often changes a share by 10 to 60% of itself, and typically moves a centre by 0.1 eV, or by 0.3 for an early metal's d and 0.7 for a metal's p."}, "notes": ["Our DFT code projects the states on free atoms' orbitals, made orthogonal by Löwdin's method, and our own script averages over energy, so counts and shares are approximate.", "A shell's centre is the mean energy of the middle 80% of its filled states, over all its element's atoms, and its marks are the means around their 10% and 90% points. Its count includes its share of the bonds, so a formally empty shell has one too.", "Energies are from the Fermi level, and states are counted down to −12 eV, or −17 for Bi 6s and Bi 6p. A shell may have gaps between its marks, so its centre is a mean and needn't be a level. Weight in a distant band can pull a mark far out, and the centre too.", "Densities of states are of both spins, and are converged to about 5%, except beside narrow peaks and in dips. Those at the Fermi level are averaged over about 0.1 eV, so beside a steep edge they take in its tail.", "The rest of the states lies in shells that aren't named, such as most elements' outer s, or in no orbital, as between the atoms. Most metals' empty p shells aren't projected on, so their neighbours' counts and shares take in part of that weight.", "The empty d shell of Sr is projected on for the shares, and not for the counts.", "The d shell of Sr is wide enough to take in part of the neighbours' states, so its weight at the Fermi level can be too high.", "These states are calculated without spin–orbit coupling, which would split Bi 6p."], "values": {"filled_shells": {"Cu 3d": {"electrons_per_atom": 9.8, "centre_eV": -2.94, "lower_mark_eV": -3.6, "upper_mark_eV": -2.1}, "Bi 6s": {"electrons_per_atom": 1.8, "centre_eV": -10.82, "lower_mark_eV": -11.8, "upper_mark_eV": -6.9}, "Bi 6p": {"electrons_per_atom": 3.9, "centre_eV": -2.32, "lower_mark_eV": -4.6, "upper_mark_eV": -0.5}}, "states_at_the_fermi_level_per_eV_per_atom": 0.46, "mean_states_per_eV_per_atom_in_ranges_from_the_fermi_level": {"−1.5 to 0 eV": 0.6, "−0.3 to 0 eV": 0.51, "0 to 0.3 eV": 0.42, "0 to 1.5 eV": 0.27}, "shares_at_the_fermi_level_percent": {"Bi 6p": 65, "Sr 4d": 19, "Cu 3d": 10, "Bi 6s": 2, "the rest": 4}, "states_at_the_fermi_level_per_eV_per_atom_of_its_element": {"Sr 4d": 0.35, "Cu 3d": 0.18, "Bi 6s": 0.015, "Bi 6p": 0.6}}, "structure": {"cell": {"a": 4.58, "c": 21.053}, "sites": [["Sr", "4e", 0, 0, 0.1302], ["Cu", "4d", 0, 0.5, 0.25], ["Bi", "4c", 0, 0.5, 0], ["Bi", "4e", 0, 0, 0.3187]], "relaxed_in": "r²SCAN+rVV10", "starting_structure": "a calculated one from the Open Quantum Materials Database"}, "ground_state": {"method": "r²SCAN+rVV10", "program": "our DFT code", "energy_above_hull_meV_per_atom": 91, "magnetic_order": "none"}, "notes_on_the_results": {"notes": ["Within 1.5 eV of the Fermi level the density of states, per eV and atom and averaged over about 0.1 eV, is highest (0.72) at −1.05 eV. Within 1.5 eV of the Fermi level it is lowest (0.14) at +1.20 eV."]}, "run_times": {"this_property": ["Our DFT code, r²SCAN+rVV10 single point with density of states, 2 runs (8 atoms, 8×8×8 k-mesh, 15×15×15 k-mesh for the density of states): 35 to 46 s each on 16 vCPUs (Intel Xeon).", "Of these, the runs added for the analysis of the shells (methods run: r²SCAN+rVV10) used 12 vCPU-minutes.", "Of these, the runs added for the analysis of the Fermi level (methods run: r²SCAN+rVV10) used 9.3 vCPU-minutes.", "A calculation may also rest on runs that weren't added for it."]}}